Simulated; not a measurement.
{"formula": "Ge3AsP2", "space_group": "C2/m", "property": "Seebeck coefficient against doping and temperature", "of": {"carriers": "electrons"}, "method": {"name": "Boltzmann equation at a constant relaxation time, on HSE06's bands with spin–orbit coupling, as our own script fitted them to its levels and r²SCAN's", "program": "The DFT code and BoltzTraP2 26.3.1", "known_error": "In our tests on 16 doped crystals with gaps under 1 eV in r²SCAN, it missed 66 measured coefficients by 20 μV/K in the median, and nine in ten by under 70. Our checks add no k-points between the lines that a note describes, so a value can occasionally be off by several times what they show, above all where many bands cross near an edge, as in a supercell."}, "notes": ["Each mass is that of one parabolic band with as many electrons and the same conductivity or Seebeck coefficient. Those are of the electrons alone, and count the undoped crystal's own among them.", "The values without an axis are for grains of all orientations side by side. In so low a symmetry the axes are the conductivity's principal ones, which are found anew at each doping and temperature.", "While one sign of carrier conducts, the coefficient depends on how the relaxation time changes with energy, and not on its length. The second set of values has scattering in proportion to the density of states, which in doped crystals missed measurements by more, nearly always falling short, and sometimes had the wrong sign.", "Doping only moves the Fermi level in the static crystal's bands, which is crude at 10²¹ per cm³. Phonon drag and polarons are left out, and whether the crystal can be so doped or so heated isn't calculated."], "caution": "Some of these results are doubtful; see the notes after them.", "structure": {"cell": {"a": 15.792, "b": 3.677, "c": 9.457, "beta": 103.54}, "sites": [["Ge", "4i", 0.0686, 0, 0.0932], ["Ge", "4i", 0.2584, 0, 0.7122], ["Ge", "4i", 0.3699, 0, 0.5701], ["As", "4i", 0.032, 0, 0.3353], ["P", "4i", 0.3371, 0, 0.3158], ["P", "4i", 0.346, 0, 0.9484]], "relaxed_in": "r²SCAN+rVV10", "starting_structure": "a calculated one, made by putting other elements into a structure from the Materials Project or the Crystallography Open Database and relaxing it with the learned potential PET-OMat"}, "values": {"net_doping_per_cm3": [1e+18, 1e+19, 1e+20, 1e+21], "seebeck_coefficient_microvolt_per_K": {"300 K": [-469, -279, -150, -70], "600 K": [-639, -443, -266, null], "900 K": [-689, -520, -328, null]}, "seebeck_coefficient_with_scattering_by_density_of_states_microvolt_per_K": {"300 K": [-387, -195, -49, -39], "600 K": [-504, -309, -136, null], "900 K": [-530, -394, -210, null]}, "seebeck_coefficient_by_axis_microvolt_per_K": {"best conducting": {"300 K": [-462, -272, -133, -77], "600 K": [-604, -408, -229, -130], "900 K": [-715, -536, -344, -166]}, "second": {"300 K": [-474, -284, -158, null], "600 K": [-654, -458, -280, null], "900 K": [-670, -482, -292, null]}, "third": {"300 K": [-480, -293, -184, null], "600 K": [null, null, null, null], "900 K": [null, null, null, null]}}, "conductivity_over_relaxation_time_1e18_per_ohm_m_s": {"300 K": [0.069, 0.68, 6.3, 59], "600 K": [0.063, 0.62, 6.1, 56], "900 K": [0.06, 0.58, null, null]}, "conductivity_over_relaxation_time_by_axis_1e18_per_ohm_m_s": {"best conducting": {"300 K": [0.11, 1.0, 9.2, 73], "600 K": [0.081, 0.8, 7.4, 72], "900 K": [0.072, 0.7, 7.0, 70]}, "second": {"300 K": [0.072, 0.71, 6.8, 55], "600 K": [0.07, 0.7, 7.0, null], "900 K": [0.064, 0.62, 5.9, null]}, "third": {"300 K": [0.031, 0.31, 3.0, 50], "600 K": [null, null, null, 46], "900 K": [null, null, null, null]}}, "undoped_seebeck_coefficient_microvolt_per_K": {"600 K": null, "900 K": null}, "undoped_seebeck_coefficient_with_scattering_by_density_of_states_microvolt_per_K": {"600 K": 236, "900 K": 300}, "undoped_seebeck_coefficient_by_axis_microvolt_per_K": {"best conducting": {"600 K": 549, "900 K": null}, "second": {"600 K": -341, "900 K": -256}, "third": {"600 K": -948, "900 K": -747}}, "undoped_conductivity_over_relaxation_time_1e18_per_ohm_m_s": {"600 K": 0.00024, "900 K": 0.015}, "undoped_conductivity_over_relaxation_time_by_axis_1e18_per_ohm_m_s": {"best conducting": {"600 K": 0.00036, "900 K": 0.023}, "second": {"600 K": 0.00021, "900 K": 0.015}, "third": {"600 K": 0.00015, "900 K": 0.0084}}, "undoped_carriers_of_each_sign_per_cm3": {"600 K": 1900000000000000.0, "900 K": 1.3e+17}, "fermi_level_above_the_conduction_band_bottom_eV": {"300 K": [-0.07, -0.01, 0.09, 0.24], "600 K": [-0.22, -0.1, 0.04, 0.22], "900 K": [-0.4, -0.22, -0.04, 0.19]}, "conductivity_mass_in_electron_masses": {"300 K": [0.41, 0.41, 0.45, 0.48], "600 K": [0.45, 0.45, 0.46, 0.5], "900 K": [0.49, 0.49, null, null]}, "seebeck_mass_in_electron_masses": {"300 K": [0.83, 0.86, 1.3, 2.4], "600 K": [1.5, 1.6, 1.8, null], "900 K": [1.9, 1.9, 2.0, null]}, "highest_power_factor_over_relaxation_time_1e10_W_per_m_K2_s": {"300 K": 31, "600 K": null, "900 K": null}, "doping_at_that_power_factor_per_cm3": {"300 K": 6e+20, "600 K": null, "900 K": null}, "seebeck_coefficient_at_that_power_factor_microvolt_per_K": {"300 K": -90, "600 K": null, "900 K": null}, "with_a_coefficient_of_at_least_100_microvolt_per_K": {"highest_power_factor_over_relaxation_time_1e10_W_per_m_K2_s": {"300 K": 31}, "doping_at_that_power_factor_per_cm3": {"300 K": 5e+20}, "seebeck_coefficient_at_that_power_factor_microvolt_per_K": {"300 K": -101}}, "gap_of_these_bands_eV": 1.07}, "ground_state": {"method": "r²SCAN+rVV10", "program": "dft", "energy_above_hull_meV_per_atom": 1, "magnetic_order": "none"}, "notes_on_the_results": {"notes": ["The bands are r²SCAN's, corrected by a fit to HSE06's own levels at 36 k-points. Near the edges the fit misses a point that is left out of it by about 8 meV, on average.", "The bands have a gap of 1.07 eV, against a gap of 0.75 eV in r²SCAN with spin–orbit coupling.", "Within 0.3 eV of their bottom, the conduction bands have minima at a point near k = (0.99, 0.45, −0.5) (2 valleys), at a point near k = (0.5, 0, 0.23) (2 valleys, 0.12 eV higher), at a point near k = (0.2, 0.39, −0.52) (4 valleys, 0.14 eV higher), at a point near k = (0.93, 0, −0.33) (2 valleys, 0.14 eV higher) and further off at other points. Here k is in the reciprocal axes of the conventional cell. Valleys with a barrier of under 15 meV between them count as one. Where two bands cross, the interpolation can make the crossing look like a valley.", "The sums count the calculated bands' states within 1.2 eV of the band edges, with BoltzTraP2's limit on the Fermi function's argument (fd._FD_XMAX) set to 60. For the second set, our script finds the mean squared velocity at each energy in bins of 0.005 meV, on up to eight randomly shifted k-meshes.", "BoltzTraP2 interpolated the bands from 4,593 k-points that symmetry leaves distinct, and misses further points near the edges by about 1 meV. The crystal's lattice planes lie up to 9.2 Å apart, so each k-point near a band edge was put on a line of 16 across the zone, at right angles to those planes. As a check, the sums were repeated with lines of half as many, and with a Fourier series that is smoother from one line to the next, each time with other random shifts. That changes the given tables of Seebeck coefficients and conductivities by 5% or less, with a coefficient's size taken as at least 86 μV/K and at most 500. Any that it changes by over 5%, or doesn't give, is null, as is an axis's coefficient wherever its conductivity is. So is any mass or power factor that rests on one, or itself changes by over 10%, or whose best doping isn't settled.", "The undoped crystal's own electrons and holes change the coefficient by 10 μV/K or more up to 10¹⁸ per cm³ at 900 K, and the second set's often at heavier doping and lower temperature too. Those values hang on the gap, and on giving electrons and holes the same relaxation time.", "The undoped values hang on the gap, and the coefficient above all on the assumption that electrons and holes have the same relaxation time. At 600 K they hold only for a perfect crystal, since a real one's defects can outnumber so few carriers. At 300 K so few carriers cross the gap that they aren't given.", "The highest power factor is sought among the dopings of 10¹⁷ to 10²¹ per cm³ that give the coefficient the carriers' own sign, and leave the Fermi level within 0.5 eV of the gap. At 300 K its coefficient is under 100 μV/K in size, so the carriers' own conduction of heat would leave a poor thermoelectric.", "The remaining notes are on the crystal's structure and ground state.", "At its size, the gap in r²SCAN+rVV10 is typically 20 to 40% too narrow, by our tests, and can be under half the real one."]}, "run_times": {"this_property": ["r²SCAN single point, 2 runs (12 atoms): 6 s (36 k-points) and 15 s (150 k-points) on 4 vCPUs (AMD EPYC).", "r²SCAN single point with band energies, 2 runs (12 atoms, 108 k-points): 9 s (bands at 35 k-points) and 11 s (bands at 138 k-points) on 16 vCPUs (AMD EPYC).", "r²SCAN single point with band energies, 3 runs (12 atoms, 108 k-points): from 12 s (bands at 10 k-points) to 14 s (bands at 24 k-points) on 4 vCPUs (AMD EPYC), summing to 39 s.", "r²SCAN+SOC single point with band energies, 11 runs (12 atoms, 81 k-points): from 15 s (bands at 6 k-points) to 39 s (bands at 86 k-points) on 16 vCPUs, summing to 5.3 min.", "Gaussian-process model of a hybrid's correction to the bands, 3 runs: 2 s each on 4 vCPUs (Intel Xeon), summing to 6 s.", "HSE06+SOC single point with band energies, 2 runs (12 atoms, 15 k-points, light settings): 77 s (bands at 12 k-points) and 2.1 min (bands at 18 k-points) on 16 vCPUs (AMD EPYC).", "r²SCAN+SOC single point with band energies, 37 runs (12 atoms, 81 k-points): from 38 s to 4.6 min (both of those: bands at 109 k-points) on 16 vCPUs (Intel Xeon), summing to 68 min.", "BoltzTraP2, band interpolation and Boltzmann transport, 3 runs (12 atoms, 7 bands): from 76 s (2,313 irreducible k-points) to 5.8 min (4,593 irreducible k-points) on 16 vCPUs, summing to 9.8 min.", "BoltzTraP2, band interpolation and search for valleys (12 atoms, 7 bands, 567 irreducible k-points): 16 s on 4 vCPUs (AMD EPYC).", "Together these used 23 vCPU-hours."]}}